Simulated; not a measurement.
{"formula": "Tl2CaSnO6", "space_group": "R3", "property": "relaxed structure and formation energy", "method": {"name": "r²SCAN", "program": "our DFT code", "known_error": "On oxides and halides in our tests, it missed measured formation enthalpies by 0.07 eV per atom and volumes by 1% on average. Its competing phases and elements may have used any of our builds. Put on one zero, their energies agreed within 0.13 meV per atom in nine of ten, but about one magnetic run in fifty ended in another state."}, "notes": ["A learned potential took the relaxation's first steps, and DFT finished it. No distortion of lower symmetry was looked for, except any that an order of spins or orbitals brings, so the crystal may be unstable against one.", "The values with spin–orbit coupling rest on a further run, with no atom moved. All the others leave it out. In our tests on six compounds, our DFT code and VASP differed by 0.01 eV per atom on average in the coupling's effect on the formation energy.", "The hull is built from a list of measured and predicted phases of these elements, in the same method. Most of those were relaxed by a learned potential and then loosely by DFT, which in a few left the potential's cell as it was.", "Without spin–orbit coupling, which lowers free atoms of Tl, Pb, Bi and Po, the cohesive energy is too high.", "A label such as Tl1 counts that element's sites, in the structure's order.", "The formation energy is relative to hcp Tl, fcc Ca, grey Sn and O₂ molecules.", "Our list of phases has no other structure of this formula, so none was compared.", "The gap of an oxide of Zn, Cd, In or tetravalent Sn in r²SCAN is often half the real one."], "structure": {"cell": {"a": 5.665, "c": 14.91}, "sites": [["Tl", "3a", 0, 0, 0], ["Tl", "3a", 0, 0, 0.4964], ["Ca", "3a", 0, 0, 0.2195], ["Sn", "3a", 0, 0, 0.7118], ["O", "9b", 0.0358, 0.3355, 0.7791], ["O", "9b", 0.0542, 0.6687, 0.2866]], "relaxed_in": "r²SCAN", "before_relaxation": {"source": "a calculated one from the Alexandria database", "space_group": "R3", "cell": {"a": 5.734, "c": 15.178}, "sites": [["Tl", "3a", 0, 0, 0], ["Tl", "3a", 0, 0, 0.496], ["Ca", "3a", 0, 0, 0.2184], ["Sn", "3a", 0, 0, 0.7102], ["O", "9b", 0.0368, 0.3364, 0.7778], ["O", "9b", 0.0538, 0.6695, 0.2853]]}}, "values": {"formation_energy_eV_per_atom": -1.616, "energy_above_hull_meV_per_atom": 26, "cohesive_energy_eV_per_atom": 4.27, "band_gap_eV": 1.04, "gap_is_direct": true, "least_direct_gap_eV": 1.04, "density_g_per_cm3": 7.98, "volume_Å3_per_atom": 13.81, "magnetic_order": "none", "formation_energy_with_spin_orbit_eV_per_atom": -1.595, "band_gap_with_spin_orbit_eV": 1.01, "least_direct_gap_with_spin_orbit_eV": 1.01, "dimensions_of_bonding": 3, "is_polar": true, "nearest_neighbours_Å": {"Sn–O": 2.07, "Tl–O": 2.18, "Ca–O": 2.28}, "neighbours": {"Tl1": "6 O (3 at 2.18 and 3 at 2.45 Å)", "Tl2": "6 O (3 at 2.22 and 3 at 2.43 Å) [TlO₆ octahedron, angles 69 to 109°]", "Ca": "6 O (3 at 2.28 and 3 at 2.40 Å) [CaO₆ octahedron, angles 80 to 102°]", "Sn": "6 O (3 at 2.07 and 3 at 2.10 Å) [SnO₆ octahedron, angles 82 to 98°]", "O1": "1 Sn at 2.07 Å, 2 Tl at 2.22 and 2.45 Å and 1 Ca at 2.40 Å", "O2": "1 Sn at 2.10 Å, 2 Tl at 2.18 and 2.43 Å and 1 Ca at 2.28 Å"}, "shortest_distances_of_other_pairs_Å": {"Tl–Sn": 3.21, "Tl–Ca": 3.27}, "lowest_mixture_of_other_formulas": [{"formula": "Tl2O3", "space_group": "Ia-3", "share_of_atoms": 0.5, "formation_energy_eV_per_atom": -0.783, "structure_is_from": "the Materials Project"}, {"formula": "CaSnO3", "space_group": "Pnma", "share_of_atoms": 0.5, "formation_energy_eV_per_atom": -2.5, "structure_is_from": "the Materials Project"}], "energy_above_that_mixture_meV_per_atom": 26}, "notes_on_the_results": {"notes": ["Through its 6 O, Tl1 shares a face with 1 Ca, edges with 3 Sn, and corners with 6 Tl (Tl–O–Tl 122 to 128°) and 3 Ca. Through its 6 O, Tl2 shares a face with 1 Sn, edges with 3 Ca, and corners with 6 Tl (Tl–O–Tl 122 to 128°) and 3 Sn. Through its 6 O, Ca shares a face with 1 Tl, edges with 3 Tl, and corners with 3 Tl and 6 Sn. Through its 6 O, Sn shares a face with 1 Tl, edges with 3 Tl, and corners with 3 Tl and 6 Ca.", "No moments survive from a start with parallel spins.", "The band gap is direct, at Γ. The valence bands are as high at a point near k = (0.02, 0, 0.32), to within 0.01 eV. Here k is in the reciprocal axes of the conventional cell."]}, "run_times": {"relaxation_and_ground_state": ["The learned potential PET-MAD, first guess at the structure, which DFT may not use (10 atoms): 12 s on 4 vCPUs (Intel Xeon).", "Our DFT code, r²SCAN single point, 3 runs (10 atoms): from 5 s (50 k-points) to 16 s (320 k-points) on 4 vCPUs (Intel Xeon), summing to 32 s.", "Our DFT code, r²SCAN relaxation (10 atoms, 4×4×4 k-mesh, 5 steps): 14 s on 4 vCPUs (Intel Xeon).", "Our DFT code, r²SCAN single point with band energies, 3 runs (10 atoms, 4×4×4 k-mesh): from 7 s (bands at 19 k-points) to 27 s (bands at 88 k-points) on 4 vCPUs (Intel Xeon), summing to 43 s.", "Our DFT code, r²SCAN+SOC single point with band energies (10 atoms, 50 k-points, bands at 10 k-points): 16 s on 4 vCPUs (Intel Xeon).", "Together these used 7.8 vCPU-minutes."]}}